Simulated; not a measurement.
{"fragment": "N(CH3)2", "formula": "C2H6N", "covered_by": "O*, 22 in the cell, or 13.2 a nm²", "face": "Mo(321)", "about": "Part of a network of reactions for the thermal atomic layer deposition of Mo on itself. The slab was cut from the crystal at rev-vdW-DF2's lattice (a = 3.149 Å), and is 8.2 Å thick, with its lowest 45% of atoms held. It has narrow (110) terraces, between close-packed steps. In rev-vdW-DF2's tests of this slab with Cl, CO and an adatom, a finer k-mesh than the energies' moved an energy of adsorption by up to 0.02 eV (0.9%), a wider cell (where the site was the same) by 0.010 eV (0.5%), and more held layers by 0.007 eV (0.4%), where the percentages are of those energies' mean size.", "method": "Plane-wave PAW DFT in our DFT code. rev-vdW-DF2 made the structures and vibrations, from starts that learned potentials proposed, and r²SCAN+rVV10, optB88-vdW and RPBE are single points on those structures. optB88-vdW is close kin to rev-vdW-DF2, so their agreement shows little. RPBE has no dispersion, so it binds large fragments too weakly, to the slab and to each other. A star marks what is adsorbed. Energies are electronic, with no zero-point energy unless they say so. PET-MAD ran with D3 dispersion. The slab is Mo99, with its lowest 45 atoms held, in a cell of 1.67 nm² by 25 Å, with a dipole correction. Its k-mesh is 2×2 shifted for structures and 2×2 shifted for energies, which are extrapolated from a Gaussian smearing of 0.2 eV. Each energy had a search for lower electronic states. rev-vdW-DF2's also tested for a magnet, and the other methods have spin only where it found one. In a bond or a structure the slab's atoms are marked (s) and the layer's (l), and z is from the slab's highest atom under the layer alone. Atoms count as bonded within 1.22 times the sum of their covalent radii plus 0.1 Å, and hollows of different stacking aren't told apart. Wavenumbers are with the slab held still, so by the reduced mass the stretch of a bond to one of its atoms is too low, by up to about half where that atom is much the lighter. The layer is held still too, so the stretch of a heavy atom's bond to one of its light atoms can be several times too low. The layer's copies are spectators, and whatever the equation names is added to them. Every structure has that same count, which stay whole on the slab but are arranged anew, and its energy is taken against the layer alone, as its own search arranged it, which needn't be the lowest way. What is added can squeeze the spectators into the rest of a small cell, which can cost more than on a wide face at this coverage. Only a metal atom that is added, bare or in a complex, may bond to spectators, and not if one of its ligands is their like. Any other bond to one counts as another species, and so as another step. Whether such a layer would form, or last at a process's temperature, isn't tested here.", "the_layer_alone_in_rev-vdW-DF2": {"copies_by_their_bonds": {"O to 3 Mo": 9, "O to 4 Mo": 7, "O to 2 Mo": 6}}, "known_errors": ["Against 9 binding energies of H, O and small molecules on Ru, Rh and Ir, derived from measurements, the mean absolute error was 0.33 eV (29% of the mean size) in rev-vdW-DF2, 0.49 (43%) in r²SCAN+rVV10, 0.33 (29%) in optB88-vdW and 0.29 (25%) in RPBE. In rev-vdW-DF2, all of them were too strong. RPBE's error is mostly that of NH₃ and two alkanes, which it binds too weakly or not at all. In rev-vdW-DF2, 7 differences between them of over 0.2 eV (0.61 on average) were 25% off, and 100% had the right sign. So rev-vdW-DF2 missed our pass mark (0.2 eV and 25%, with differences under 50% off and 85% right in sign). Trends between faces are barely tested. No measured case had a halogen, a precursor or a large ligand, or was on Mo or a compound.", "That check is of clean faces. Among spectators only two values were checked, water's binding among O on Ru and CO's barrier to burning among O on Rh (with 0.44 of a layer, against the measured 0.5), and the mean absolute error was 0.18 eV (20% of the mean size) in rev-vdW-DF2, 0.33 (37%) in r²SCAN+rVV10, 0.18 (21%) in optB88-vdW and 0.27 (30%) in RPBE. These are too few for a pass.", "A lower arrangement may exist. A fragment that is no step's reactant has seldom had such a start.", "Of 161 random states and tops on covered faces, a search twice as long from another seed found one lower by over 0.1 eV for 29 (18%), by 1.12 eV at most, and only a higher one for 25. It found one for 1 of the 2 that had none.", "In 14 random cases with no spin in the narrower cells, VASP's r²SCAN+rVV10 gave the saddles' heights over their two ends within 0.008 eV of this program's on average (1.0% of their mean size), and 0.04 eV at worst."], "search": "The learned potential PET-MAD relaxed 121 starts, and then 64 changes to the lowest. Some were set aside, as it bonded to a spectator (7 starts); it broke up (5 starts). Another learned potential relaxed the lowest again. DFT relaxed 4 of the proposed structures.", "reaction": "2 CH4(g) + NH3(g) → N(CH3)2* + 2.5 H2(g)", "its_energy_eV": {"covered": {"rev-vdW-DF2": -0.33, "r²SCAN+rVV10": -0.27, "optB88-vdW": -0.43, "RPBE": 1.2, "range": "1.63 eV, 292% of their mean size (0.16 eV without RPBE)", "signs": "differ, but only by RPBE's"}, "clean": {"rev-vdW-DF2": 0.02, "r²SCAN+rVV10": 0.1, "optB88-vdW": -0.05, "RPBE": 1.08}}, "rise_from_the_clean_face_eV": {"rev-vdW-DF2": -0.35, "r²SCAN+rVV10": -0.37, "optB88-vdW": -0.39, "RPBE": 0.12, "range": "0.51 eV, 166% of their mean size (0.04 eV without RPBE)", "signs": "differ, but only by RPBE's"}, "in_rev-vdW-DF2": {"bonded": "N to 2 Mo", "bonded_on_the_clean_face": "N to 2 Mo", "bonds_to_the_slab_Å": {"N5–Mo(s)": [2.12, 2.2]}, "own_bonds_Å": {"C1–H2": 1.1, "C1–H3": 1.1, "C1–H4": 1.09, "C1–N5": 1.49, "N5–C6": 1.49, "C6–H7": 1.1, "C6–H8": 1.1, "C6–H9": 1.1}, "bader_charge_e": -0.31, "bader_charges_e": {"C1": 0.29, "H2": 0.02, "H3": 0.02, "H4": 0.07, "N5": -1.09, "C6": 0.29, "H7": 0.03, "H8": 0.03, "H9": 0.02}, "work_function_eV": {"the_layer_alone": 6.22, "with_it": 5.71}, "wavenumbers_cm-1": "106 123 148 192 238 271 293 400 496 876 984 1060 1077 1110 1188 1385 1407 1415 1427 1437 1447 2918 2922 2974 2978 3036 3098", "to_the_nearest_spectators_Å": ["H4–O(l) 2.29", "H4–O(l) 2.38", "H4–O(l) 2.83"], "structure_Å": "C1 0.00 0.00 2.05; H2 -0.69 -0.47 2.77; H3 0.74 0.59 2.62; H4 -0.56 0.67 1.40; N5 0.70 -1.06 1.27; C6 1.43 -1.91 2.24; H7 1.99 -2.71 1.73; H8 0.72 -2.38 2.95; H9 2.14 -1.29 2.82; Mo(s) -0.46 -2.05 -0.32; Mo(s) 1.86 -0.56 -0.43; O(l) -1.54 -0.26 -0.45; O(l) 0.71 1.34 -0.50; O(l) -1.57 3.08 0.31"}, "notes": ["Some of the clean face's values are from a cell of another width."], "run_times": ["a search for a fragment's layers with the learned potential PET-MAD (139 atoms): 3,742 s on 16 vCPUs (AMD EPYC).", "anneals by molecular dynamics, and relaxations with a learned potential, and not DFT (121 atoms): 157 s on one shared H100.", "relaxations with a learned potential, and not DFT, 2 runs (121 to 130 atoms): 1 to 2 s each on one shared H100.", "rev-vdW-DF2 relaxation of a slab in our DFT code, 8 runs (121 to 130 atoms): 163 to 743 s each on 16 vCPUs (AMD EPYC, Intel Xeon).", "rev-vdW-DF2 single point on a slab in our DFT code, with a search for lower electronic states, 3 runs (121 to 130 atoms): 62 to 999 s each on 16 vCPUs (AMD EPYC, Intel Xeon).", "a search for a fragment's poses with the learned potential PET-MAD (108 atoms): 503 s on 16 vCPUs (AMD EPYC).", "a search for a fragment's poses among spectators with the learned potential PET-MAD (130 atoms): 639 s on 16 vCPUs (AMD EPYC).", "r²SCAN+rVV10 single point on a slab in our DFT code, with a search for lower electronic states, 2 runs (121 to 130 atoms): 269 to 648 s each on 16 vCPUs (AMD EPYC, Intel Xeon).", "optB88-vdW single point on a slab in our DFT code, with a search for lower electronic states, 2 runs (121 to 130 atoms): 98 to 108 s each on 16 vCPUs (AMD EPYC, Intel Xeon).", "RPBE single point on a slab in our DFT code, with a search for lower electronic states, 2 runs (121 to 130 atoms): 58 to 61 s each on 16 vCPUs (AMD EPYC).", "rev-vdW-DF2 force constants of an adsorbate by finite differences in our DFT code, 2 runs (130 atoms): 1,301 to 1,459 s each on 16 vCPUs (AMD EPYC)."]}